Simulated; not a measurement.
{"material": "In(101) on YTaO₄(010) (M′-fergusonite structure)", "family": "metal films on oxides and halides", "design": {"metal": "In(101)", "substrate": "YTaO4(010)"}, "interface": "In(101) on YTaO₄(010) (M′-fergusonite structure)", "metal_structure": "body-centred tetragonal", "model": "A clean film on a clean face, at 0 K. It is strained to a common cell with at least six of its atoms to a layer, and never to a smaller one or a multiple of that, even where the two lattices match, so it usually meets the face at many different sites. The work of adhesion is the work to part them, or twice the metal's surface energy if that is less. The contact angle follows from it by the Young–Dupré equation.", "method": "r²SCAN+rVV10 with PAW at 450 eV, in the DFT code. The learned potential PET-MAD searched for the face's reconstruction and the film's placing, and DFT relaxed the lowest that it found, with the ceramic's lower half held and the film's outer layers rigid. There is no dipole correction. Each material's crystal and surface energy, and an insulator's band edges, were calculated once beforehand, and aren't among this design's timed runs.", "check_against_measurements": {"summary": "The work of adhesion was compared with published wetting, mostly read at second hand (Harding 1970, Ogino 1973, Li 1992, Gladkikh 2015, and others). Nearly all is of liquid drops, whose works were divided by 0.78, the median ratio of the liquids' measured tensions to the calculated surface energies. On 46 pairs, changes were 0.73 J/m² off, against 0.84 for predicting none, but changes of substrate alone were no better than predicting none, and Fe, Co and Ni on silica came out about 1 J/m² too low. So the least change is supported only for a change of metal. A single contact angle, fitted to all pairs, does better, at 0.60. Pairs that reacted in the laboratory were left out, though some are allowed here, such as Ti on MgO. The angle was not scored, and the height and the barrier are unchecked. Three pairs that were found later, on Y₂O₃ and BaTiO₃, were missed by 0.4 to 0.6 J/m², and leave those figures nearly as they are. Only 16 of the listed crystals were compared, so the rest are unchecked, as are films of Sb, Bi and compounds.", "properties": {"work of adhesion": {"bar": "missed, with an error in a change of 0.73 J/m² where at most 0.45 was allowed, and 73% of signs right where 80% were needed", "least_change_taken_as_resolved": "0.8 J/m²"}}, "failed": {"a work of adhesion's change between two substrates": "an error in a change of 0.68 J/m², against a bar of 0.45 and 0.60 for predicting no change"}}, "known_limit": "The work to part is the strained film's, while the metal's surface energy is the unstrained one. The contact angle, the cap on the work of adhesion and any interface energy therefore mix the two, and may be biased where the strain changes the film's area by over 5%, as it does in this cell. The size of that bias wasn't calculated.", "warnings": ["There is no Hubbard U, and no spin unless the metal is a magnet, so electrons that pass to the oxide's cations are poorly described."], "work_of_adhesion_J_per_m2": 0.36, "work_to_part_J_per_m2": 0.36, "work_to_part_before_sides_relax_J_per_m2": 0.39, "work_to_part_by_PET_MAD_J_per_m2": 0.23, "given_back_as_sides_relax_J_per_m2": {"film": 0.01, "ceramic": 0.02}, "contact_angle_degrees": 108, "metal_surface_energy_J_per_m2": 0.52, "ceramic_surface_energy_mean_of_both_faces_J_per_m2": 1.03, "first_layer_above_highest_ceramic_atom_angstrom": 2.69, "first_layer_to_nearest_ceramic_atom": {"In–O": {"least_angstrom": 2.67, "mean_angstrom": 3.09, "film_atoms": 8, "film_atoms_near_the_least": 3, "near_means_within_angstrom": 0.35}, "In–Y": {"least_angstrom": 3.7, "mean_angstrom": 4.1, "film_atoms": 8, "film_atoms_near_the_least": 3, "near_means_within_angstrom": 0.35}, "In–Ta": {"least_angstrom": 3.86, "mean_angstrom": 4.37, "film_atoms": 8, "film_atoms_near_the_least": 3, "near_means_within_angstrom": 0.35}}, "in_the_top_angstrom_of_a_cell_of_the_bare_face": "2 O and 1 Y", "area_angstrom2": 80.5, "film_principal_strains": [0.0342, 0.0242], "angle_as_laid_between_film_shortest_in_plane_bond_and_face_shortest_repeat_degrees": 11.4, "k_mesh": [4, 2, 1], "electron_barrier_with_HSE06_edges_eV": 1.13, "ceramic_HSE06_gap_on_its_mesh_eV": 5.75, "barrier_range_over_the_middle_atoms_eV": 0.17, "barrier_definition": "The bulk's HSE06 conduction edge, lined up on the electrostatic potential at the slab's middle atoms, less the slab's r²SCAN+rVV10 Fermi level. The range is the span of those atoms' line-ups. That span is between single sites of a thin, relaxed slab, and isn't the mean's error. In 173 test designs the innermost atoms alone moved the mean by at most about 0.25 eV.", "bulk_HSE06_and_r2SCAN_edges_seconds_on_16_CPUs": 59, "crystals": ["YTaO₄ is indexed in P2/c, with a = 5.103 Å, b = 5.430 Å, c = 5.291 Å, β = 96.4°, as DFT relaxed it. It started from the Crystallography Open Database's entry 1535553, which PET-MAD relaxed first."], "structure_relaxed_by_PET_MAD": {"cell_angstrom": [[-4.72, -5.071, 0.0], [6.434, -10.141, 0.0], [0.0, 0.0, 31.694]], "elements": ["O", "O", "O", "O", "O", "O", "Y", "Y", "Y", "Ta", "Ta", "Ta", "O", "O", "O", "O", "O", "O", "O", "O", "O", "O", "O", "O", "Ta", "Ta", "Ta", "Y", "Y", "Y", "O", "O", "O", "O", "O", "O", "O", "O", "O", "O", "O", "O", "Y", "Y", "Y", "Ta", "Ta", "Ta", "O", "O", "O", "O", "O", "O", "O", "O", "O", "O", "O", "O", "Ta", "Ta", "Ta", "Y", "Y", "Y", "O", "O", "O", "O", "O", "O", "In", "In", "In", "In", "In", "In", "In", "In", "In", "In", "In", "In", "In", "In", "In", "In", "In", "In", "In", "In", "In", "In", "In", "In", "In", "In", "In", "In", "In", "In", "In", "In"], "positions_angstrom": [[-1.434, -8.698, 5.5], [-2.006, -3.627, 5.5], [3.857, -8.698, 5.5], [0.503, -6.514, 5.5], [-0.068, -1.444, 5.5], [1.075, -11.585, 5.5], [1.894, -5.071, 6.436], [-3.397, -5.071, 6.436], [2.466, -10.142, 6.436], [-0.466, -7.606, 6.614], [-1.037, -2.536, 6.614], [4.826, -7.606, 6.614], [0.927, -8.824, 7.355], [0.355, -3.753, 7.355], [1.498, -13.894, 7.355], [-1.858, -6.388, 7.354], [4.005, -11.459, 7.354], [3.434, -6.388, 7.354], [0.199, -1.368, 8.155], [1.342, -11.51, 8.155], [0.771, -6.439, 8.155], [-1.702, -8.773, 8.156], [-2.273, -3.702, 8.156], [3.59, -8.773, 8.156], [1.609, -2.535, 8.85], [2.752, -12.676, 8.85], [2.18, -7.606, 8.85], [-0.18, -10.141, 9.198], [-0.751, -5.071, 9.198], [5.112, -10.141, 9.198], [-2.448, -6.348, 10.042], [3.414, -11.418, 10.042], [2.843, -6.348, 10.042], [0.946, -3.794, 10.042], [2.089, -13.935, 10.042], [1.518, -8.864, 10.042], [-1.142, -8.862, 11.022], [-1.711, -3.81, 11.006], [4.152, -8.866, 10.997], [0.213, -6.344, 11.024], [-0.366, -1.28, 10.999], [0.773, -11.41, 11.004], [1.896, -5.07, 11.768], [-3.397, -5.08, 11.764], [2.464, -10.138, 11.758], [-0.468, -7.601, 12.184], [-1.034, -2.544, 12.16], [4.824, -7.607, 12.159], [0.947, -8.769, 12.901], [0.382, -3.703, 12.886], [1.522, -13.838, 12.884], [-1.875, -6.441, 12.908], [3.974, -11.524, 12.875], [3.404, -6.45, 12.895], [0.214, -1.314, 13.664], [1.362, -11.456, 13.679], [0.794, -6.394, 13.738], [-1.726, -8.829, 13.721], [-2.289, -3.754, 13.699], [3.564, -8.842, 13.662], [1.585, -2.544, 14.382], [2.763, -12.663, 14.366], [2.19, -7.624, 14.386], [-0.183, -10.155, 14.591], [-0.754, -5.067, 14.631], [5.113, -10.142, 14.561], [-2.239, -6.477, 15.573], [3.693, -11.568, 15.528], [3.203, -6.601, 15.558], [0.626, -3.589, 15.548], [1.802, -13.757, 15.549], [1.279, -8.753, 15.56], [0.31, -18.778, 18.411], [-1.166, -21.605, 17.972], [2.23, -21.363, 18.312], [4.711, -19.315, 18.426], [3.111, -24.446, 18.042], [5.58, -22.294, 18.112], [3.529, -29.055, 17.992], [5.798, -26.01, 18.176], [1.488, -17.039, 20.825], [-1.004, -19.672, 21.011], [2.731, -19.975, 20.967], [0.411, -22.537, 20.916], [3.668, -23.252, 20.928], [1.347, -25.83, 20.948], [4.461, -26.66, 20.861], [6.83, -24.076, 20.906], [-0.368, -17.602, 23.495], [-2.728, -20.137, 23.495], [0.65, -20.771, 23.495], [3.01, -18.236, 23.495], [1.669, -23.94, 23.495], [4.029, -21.405, 23.495], [2.688, -27.109, 23.495], [5.047, -24.574, 23.495], [1.283, -18.808, 26.194], [-1.077, -21.344, 26.194], [2.302, -21.977, 26.194], [-0.058, -24.513, 26.194], [3.32, -25.146, 26.194], [5.68, -22.611, 26.194], [4.339, -28.316, 26.194], [6.699, -25.78, 26.194]]}, "structure_relaxed_by_DFT": {"cell_angstrom": [[-4.72, -5.071, 0.0], [6.434, -10.141, 0.0], [0.0, 0.0, 31.694]], "elements": ["O", "O", "O", "O", "O", "O", "Y", "Y", "Y", "Ta", "Ta", "Ta", "O", "O", "O", "O", "O", "O", "O", "O", "O", "O", "O", "O", "Ta", "Ta", "Ta", "Y", "Y", "Y", "O", "O", "O", "O", "O", "O", "O", "O", "O", "O", "O", "O", "Y", "Y", "Y", "Ta", "Ta", "Ta", "O", "O", "O", "O", "O", "O", "O", "O", "O", "O", "O", "O", "Ta", "Ta", "Ta", "Y", "Y", "Y", "O", "O", "O", "O", "O", "O", "In", "In", "In", "In", "In", "In", "In", "In", "In", "In", "In", "In", "In", "In", "In", "In", "In", "In", "In", "In", "In", "In", "In", "In", "In", "In", "In", "In", "In", "In", "In", "In"], "positions_angstrom": [[-1.434, -8.698, 5.5], [-2.006, -3.627, 5.5], [3.857, -8.698, 5.5], [0.503, -6.514, 5.5], [-0.068, -1.444, 5.5], [1.075, -11.585, 5.5], [1.894, -5.071, 6.436], [-3.397, -5.071, 6.436], [2.466, -10.142, 6.436], [-0.466, -7.606, 6.614], [-1.037, -2.536, 6.614], [4.826, -7.606, 6.614], [0.927, -8.824, 7.355], [0.355, -3.753, 7.355], [1.498, -13.894, 7.355], [-1.858, -6.388, 7.354], [4.005, -11.459, 7.354], [3.434, -6.388, 7.354], [0.199, -1.368, 8.155], [1.342, -11.51, 8.155], [0.771, -6.439, 8.155], [-1.702, -8.773, 8.156], [-2.273, -3.702, 8.156], [3.59, -8.773, 8.156], [1.609, -2.535, 8.85], [2.752, -12.676, 8.85], [2.18, -7.606, 8.85], [-0.18, -10.141, 9.198], [-0.751, -5.071, 9.198], [5.112, -10.141, 9.198], [-2.448, -6.348, 10.042], [3.414, -11.418, 10.042], [2.843, -6.348, 10.042], [0.946, -3.794, 10.042], [2.089, -13.935, 10.042], [1.518, -8.864, 10.042], [-1.143, -8.864, 10.971], [-1.711, -3.799, 10.966], [4.153, -8.865, 10.96], [0.213, -6.342, 10.971], [-0.358, -1.274, 10.965], [0.783, -11.414, 10.96], [1.895, -5.07, 11.795], [-3.394, -5.072, 11.794], [2.468, -10.138, 11.787], [-0.464, -7.604, 12.156], [-1.033, -2.536, 12.15], [4.828, -7.604, 12.148], [0.966, -8.756, 12.827], [0.398, -3.687, 12.831], [1.534, -13.834, 12.836], [-1.888, -6.444, 12.839], [3.968, -11.523, 12.82], [3.404, -6.445, 12.83], [0.187, -1.313, 13.645], [1.341, -11.452, 13.634], [0.776, -6.383, 13.66], [-1.69, -8.818, 13.658], [-2.26, -3.75, 13.648], [3.598, -8.83, 13.628], [1.603, -2.532, 14.344], [2.762, -12.662, 14.327], [2.191, -7.612, 14.338], [-0.177, -10.142, 14.622], [-0.748, -5.071, 14.637], [5.12, -10.124, 14.621], [-2.215, -6.48, 15.494], [3.685, -11.57, 15.471], [3.18, -6.571, 15.491], [0.67, -3.617, 15.487], [1.824, -13.738, 15.501], [1.268, -8.715, 15.476], [0.799, -18.858, 18.235], [-1.453, -21.472, 18.167], [2.195, -21.838, 18.199], [4.545, -19.35, 18.21], [3.028, -25.259, 18.216], [5.37, -22.683, 18.172], [3.929, -28.464, 18.097], [6.292, -25.821, 18.249], [1.344, -16.993, 20.839], [-1.04, -19.542, 20.794], [2.497, -20.029, 20.784], [0.15, -22.556, 20.783], [3.421, -23.302, 20.793], [1.071, -25.813, 20.813], [4.505, -26.473, 20.828], [6.838, -23.87, 20.822], [-0.362, -17.573, 23.333], [-2.722, -20.108, 23.333], [0.656, -20.742, 23.333], [3.016, -18.207, 23.333], [1.675, -23.911, 23.333], [4.035, -21.376, 23.333], [2.694, -27.08, 23.333], [5.054, -24.545, 23.333], [1.289, -18.779, 26.032], [-1.07, -21.314, 26.032], [2.308, -21.948, 26.032], [-0.052, -24.483, 26.032], [3.327, -25.117, 26.032], [5.686, -22.582, 26.032], [4.345, -28.286, 26.032], [6.705, -25.751, 26.032]]}, "run_times": ["search of a film's placings with PET-MAD (104 atoms): 86 s on 16 vCPUs (AMD EPYC).", "r²SCAN+rVV10 relaxation of a slab, 5 runs (32 to 104 atoms): 65 to 609 s each on 16 vCPUs (AMD EPYC, Intel Xeon).", "r²SCAN+rVV10 levels of a slab (104 atoms): 53 s on 16 vCPUs (AMD EPYC)."]}